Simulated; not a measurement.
{"formula": "CdP2", "space_group": "Pna2_1", "property": "Seebeck coefficient against doping and temperature", "of": {"carriers": "holes"}, "method": {"name": "Boltzmann equation at a constant relaxation time, on r²SCAN's bands with spin–orbit coupling", "program": "The DFT code and BoltzTraP2 26.3.1", "known_error": "In our only tests with gaps over 1 eV in r²SCAN, on three oxides and TiCoSb, whose gaps reach 2.2 eV, it fell short of all 14 measured coefficients, typically by a third. Our checks add no k-points between the lines that a note describes, so a value can occasionally be off by several times what they show, above all where many bands cross near an edge, as in a supercell."}, "notes": ["Each mass is that of one parabolic band with as many holes and the same conductivity or Seebeck coefficient.", "The values without an axis are for grains of all orientations side by side.", "While one sign of carrier conducts, the coefficient depends on how the relaxation time changes with energy, and not on its length. The second set of values has scattering in proportion to the density of states, which in doped crystals missed measurements by more, nearly always falling short, and sometimes had the wrong sign.", "Doping only moves the Fermi level in the static crystal's bands, which is crude at 10²¹ per cm³. Phonon drag and polarons are left out, and whether the crystal can be so doped or so heated isn't calculated.", "The remaining notes are on the crystal's structure and ground state.", "The gap in r²SCAN is typically 20 to 30% too narrow, by our tests."], "structure": {"cell": {"a": 9.932, "b": 5.434, "c": 5.202}, "sites": [["Cd", "4a", 0.1521, 0.101, 0], ["P", "4a", 0.0065, 0.7259, 0.1488], ["P", "4a", 0.1201, 0.441, 0.3456]], "relaxed_in": "r²SCAN", "starting_structure": "a measured one from the Crystallography Open Database"}, "values": {"net_doping_per_cm3": [1e+18, 1e+19, 1e+20, 1e+21], "seebeck_coefficient_microvolt_per_K": {"300 K": [511, 316, 153, 86], "600 K": [667, 470, 285, 148], "900 K": [753, 555, 361, 188]}, "seebeck_coefficient_with_scattering_by_density_of_states_microvolt_per_K": {"300 K": [441, 246, 70, -5], "600 K": [547, 349, 160, 29], "900 K": [627, 429, 236, 78]}, "seebeck_coefficient_by_axis_microvolt_per_K": {"a": {"300 K": [532, 339, 189, 113], "600 K": [722, 525, 338, 182], "900 K": [794, 596, 400, 214]}, "b": {"300 K": [504, 310, 143, 69], "600 K": [644, 447, 261, 125], "900 K": [728, 530, 336, 167]}, "c": {"300 K": [509, 314, 148, 81], "600 K": [658, 461, 276, 142], "900 K": [744, 546, 353, 182]}}, "conductivity_over_relaxation_time_1e18_per_ohm_m_s": {"300 K": [0.044, 0.43, 4.0, 26], "600 K": [0.032, 0.32, 3.0, 23], "900 K": [0.024, 0.24, 2.3, 20]}, "conductivity_over_relaxation_time_by_axis_1e18_per_ohm_m_s": {"a": {"300 K": [0.021, 0.21, 2.1, 22], "600 K": [0.021, 0.21, 2.1, 21], "900 K": [0.02, 0.2, 2.0, 20]}, "b": {"300 K": [0.057, 0.56, 5.0, 27], "600 K": [0.037, 0.37, 3.4, 23], "900 K": [0.025, 0.25, 2.4, 19]}, "c": {"300 K": [0.054, 0.53, 4.8, 29], "600 K": [0.037, 0.37, 3.5, 25], "900 K": [0.027, 0.27, 2.6, 22]}}, "undoped_seebeck_coefficient_microvolt_per_K": {"900 K": -136}, "undoped_seebeck_coefficient_with_scattering_by_density_of_states_microvolt_per_K": {"900 K": -261}, "undoped_seebeck_coefficient_by_axis_microvolt_per_K": {"a": {"900 K": null}, "b": {"900 K": -106}, "c": {"900 K": -276}}, "undoped_conductivity_over_relaxation_time_1e18_per_ohm_m_s": {"900 K": 0.00051}, "undoped_conductivity_over_relaxation_time_by_axis_1e18_per_ohm_m_s": {"a": {"900 K": 0.00036}, "b": {"900 K": 0.00051}, "c": {"900 K": 0.00066}}, "undoped_carriers_of_each_sign_per_cm3": {"900 K": 9200000000000000.0}, "fermi_level_below_the_valence_band_top_eV": {"300 K": [-0.09, -0.02, 0.06, 0.18], "600 K": [-0.25, -0.13, -0.01, 0.15], "900 K": [-0.46, -0.28, -0.1, 0.11]}, "conductivity_mass_in_electron_masses": {"300 K": [0.64, 0.65, 0.71, 1.1], "600 K": [0.89, 0.89, 0.94, 1.2], "900 K": [1.2, 1.2, 1.2, 1.4]}, "seebeck_mass_in_electron_masses": {"300 K": [1.1, 1.2, 1.4, 3.0], "600 K": [1.9, 1.9, 2.1, 3.0], "900 K": [2.5, 2.5, 2.6, 2.9]}, "highest_power_factor_over_relaxation_time_1e10_W_per_m_K2_s": {"300 K": 19, "600 K": 51, "900 K": 70}, "doping_at_that_power_factor_per_cm3": {"300 K": 1e+21, "600 K": 1e+21, "900 K": 1e+21}, "seebeck_coefficient_at_that_power_factor_microvolt_per_K": {"300 K": 86, "600 K": 148, "900 K": 188}, "with_a_coefficient_of_at_least_100_microvolt_per_K": {"highest_power_factor_over_relaxation_time_1e10_W_per_m_K2_s": {"300 K": 15}, "doping_at_that_power_factor_per_cm3": {"300 K": 5e+20}, "seebeck_coefficient_at_that_power_factor_microvolt_per_K": {"300 K": 101}}, "gap_of_these_bands_eV": 1.62}, "ground_state": {"method": "r²SCAN", "program": "dft", "energy_above_hull_meV_per_atom": 0, "magnetic_order": "none"}, "notes_on_the_results": {"notes": ["The bands have a gap of 1.62 eV, against a gap of 1.63 eV without spin–orbit coupling.", "Within 0.3 eV of their top, the valence bands have maxima at a point near k = (0, 0, 0.21) (2 valleys), at a point near k = (0, 0.46, 0) (2 valleys, with one spin, 0.10 eV lower), at Γ (one valley, 0.10 eV lower), at the zone-boundary point k = (0, 0.5, 0) (one valley, 0.15 eV lower) and further off at other points. Here k is in the reciprocal axes of the conventional cell. Valleys with a barrier of under 15 meV between them count as one. Where the coupling parts the spins, a valley that is named for a point may lie beside it. Where two bands cross, the interpolation can make the crossing look like a valley.", "The sums count the calculated bands' states within 1.2 eV of the band edges, with BoltzTraP2's limit on the Fermi function's argument (fd._FD_XMAX) set to 60. For the second set, our script finds the mean squared velocity at each energy in bins of 0.005 meV, on up to eight randomly shifted k-meshes.", "BoltzTraP2 interpolated the bands from 914 k-points that symmetry leaves distinct, and misses further points near the edges by about 2 meV. The crystal's lattice planes lie up to 9.9 Å apart, so each k-point near a band edge was put on a line of 12 across the zone, at right angles to those planes. As a check, the sums were repeated with lines of half as many, and with a Fourier series that is smoother from one line to the next, each time with other random shifts. That changes the given tables of Seebeck coefficients and conductivities by 3% or less, with a coefficient's size taken as at least 86 μV/K and at most 500. Any that it changes by over 5%, or doesn't give, is null, as is an axis's coefficient wherever its conductivity is. So is any mass or power factor that rests on one, or itself changes by over 10%, or whose best doping isn't settled.", "The undoped values hang on the gap, and the coefficient above all on the assumption that electrons and holes have the same relaxation time. At 900 K they hold only for a perfect crystal, since a real one's defects can outnumber so few carriers. At 300 and 600 K so few carriers cross the gap that they aren't given.", "The highest power factor is sought among the dopings of 10¹⁷ to 10²¹ per cm³ that give the coefficient the carriers' own sign, and leave the Fermi level within 0.5 eV of the gap. At 300, 600 and 900 K it is still rising at one of those limits. At 300 K its coefficient is under 100 μV/K in size, so the carriers' own conduction of heat would leave a poor thermoelectric."]}, "run_times": {"this_property": ["r²SCAN+SOC single point with band energies, 7 runs (12 atoms, 36 k-points): from 30 s (bands at 36 k-points) to 5.9 min (bands at 179 k-points) on 16 vCPUs, summing to 19 min.", "BoltzTraP2, band interpolation and Boltzmann transport, 3 runs (12 atoms, 24 bands): from 46 s (914 irreducible k-points) to 65 s (697 irreducible k-points) on 4 vCPUs (AMD EPYC), summing to 2.7 min.", "BoltzTraP2, band interpolation and search for valleys (12 atoms, 24 bands, 369 irreducible k-points): 13 s on 4 vCPUs (Intel Xeon).", "Together these used 5.1 vCPU-hours."]}}